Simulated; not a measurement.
{"material": "a (111) superlattice of perovskite SrTiO₃ and SrHfO₃, with 3 and 1 planes of cations in turn, stress-free", "wanted": "its permittivity, soft modes and gap, as a capacitor's dielectric", "series": ["a (111) superlattice of perovskite SrTiO₃ and another oxide, with 3 and 1 planes of cations in turn, stress-free: that oxide changes", "a (111) superlattice of perovskite SrTiO₃ and SrHfO₃, stress-free: the number of planes of each changes", "a (hkl) superlattice of perovskite SrTiO₃ and SrHfO₃, with 3 and 1 planes of cations in turn, stress-free: the layers' plane changes"], "method": "Plane-wave PAW DFT in VASP 6.6.1 (a patched build, r10), at 0 K and without spin, in a neutral periodic cell, Sr₈Ti₆Hf₂O₂₄. It has a cutoff of 600 eV, mostly the GW potentials, a correction for Pulay stress, and 8 k-points, moved a quarter of a step off Γ. The learned potential PET-MAD searched for distortions from 34 shaken starts, and PBEsol relaxed its lowest 3 minima and went on from the lowest. Each functional relaxed the atoms and the lattice itself, and went on downhill wherever a vibration at Γ was unstable, alone or with a strain, whose stiffness was taken from the learned potential. So only distortions with this cell's period were tried. Force constants are by central differences: along all 117 directions in PBEsol, and along the soft and polar ones (23 in r²SCAN+rVV10 and 24 in the LDA) in the others, with PBEsol's between the rest. Optical permittivities and Born charges are by perturbation theory, which VASP doesn't have for meta-GGAs. So each permittivity that is labelled r²SCAN+rVV10 has that functional's structure and forces, but PBEsol's optical part and Born charges on that structure. For fields of 1 MV/cm, the atoms are relaxed at fixed strain under the field's forces on their zero-field Born charges, with the symmetry that the field leaves. Gaps are on a finer mesh through Γ. A hybrid's is for the r²SCAN+rVV10 structure, as PBEsol's gap there plus the hybrid's change from it on a coarse mesh. The dielectric-dependent hybrid is PBE0 with its share of exact exchange set to 1 over PBEsol's mean optical permittivity there.", "definitions": "Permittivities are relative and at fixed strain, for one domain with classical ions at 0 K, and have no part from moving walls, hopping defects or carriers. a, b and c are the conventional axes of the ideal perovskite structure, as this cell deforms them. Where it shears them, values along a, b and c are along the three perpendicular directions that lie nearest to them. A mean is a third of the trace. A numerical range is for every force constant being 0.1 eV/Å² stiffer or softer, and a permittivity is given as over a value where a direction that carries a dipole is too flat to resolve. The permittivity between two fields is the change in electric displacement over the change in field, each applied to the relaxed cell. An axis's soft mode is the lowest transverse vibration that gives at least a tenth of the ions' permittivity along it, or else the one that gives most. Where several give about a tenth, a slight change in the forces can change which that is. A negative frequency is an imaginary one. A polar distortion is one that allows a polarisation which the ions on their ideal sites wouldn't, and may be only a dopant's off-centring. Shifts are from the nearest ideal sites, less the anions' mean shift. Their polarisation has no part from the electrons, and includes that of the atoms that move around a dopant or vacancy, which isn't ferroelectricity. Space groups hold within 0.012 Å, and coordinations are Hoppe's effective ones. A cell's framework is the bonds of the cations on Ti's sites, up to 1.3 times each one's mean length. The cell counts as its phase while it keeps most of the ideal framework's bonds, gains few others, and keeps roughly its shape, so it may be tilted, distorted, or rebuilt around a dopant.", "known_errors": ["Against measurements, where the first method is judged by marks that were set beforehand. In these checks alone, a cell with any polar distortion counts as having a 1/ε of 0, since none of the measured crystals is ferroelectric.", "1/ε of titanates and KTaO₃ at room temperature, in r²SCAN+rVV10, PBEsol and the LDA: 5 values are off by a mean 46%, 61% and 32%, or with signs −43%, −61% and −12% (mark 20%). That misses. Scored again afterwards, with each polar cell's own permittivity: 5 values are off by a mean 36%, 42% and 32%, or with signs −33%, −41% and −12%.", "1/ε of rutile, titanates and BaZrO₃ under 50 K, in r²SCAN+rVV10, PBEsol and the LDA: 6 values are off by a mean 32%, 49% and 31%, or with signs −27%, −49% and −2.7% (mark 20%). That misses.", "1/ε between undoped oxides or their axes, in r²SCAN+rVV10, PBEsol and the LDA: 20 changes are off by 23%, 24% and 26% of their mean size (mark 50%); the sign is right in 20, 20 and 20 of 20 (mark 80%). That passes. Scored again afterwards, with each polar cell's own permittivity: 20 changes are off by 24%, 26% and 26% of their mean size; the sign is right in 20, 19 and 20 of 20.", "Whether a crystal, alloy or strained film is ferroelectric when cold, in r²SCAN+rVV10, PBEsol and the LDA: it's right in 17, 15 and 17 of 19 (mark 80%). That passes.", "SrTiO₃'s permittivity between ±1 MV/cm at room temperature, from a fit that is probably extrapolated, and which of two directions in rutile a field lowers more, in r²SCAN+rVV10, PBEsol and the LDA: 1 value is off by 39%, 54% and 17%, or with signs 39%, 54% and 17% (mark 30%); the sign is right in 1, 1 and 1 of 1 (mark 100%). That misses.", "Undoped oxides' soft modes at room temperature, in r²SCAN+rVV10, PBEsol and the LDA: 11 values are off by a mean 17%, 27% and 15%, or with signs −14%, −27% and −9% (mark 15%). That misses.", "Undoped oxides' lattice constants at room temperature, in r²SCAN+rVV10, PBEsol and the LDA: 12 values are off by a mean 0.2%, 0.3% and 1.2%, or with signs −0.2%, −0.3% and −1.2% (mark 0.5%). That passes.", "Undoped oxides' optical permittivity, which for the first method is PBEsol's on its structure, in r²SCAN+rVV10, PBEsol and the LDA: 7 values are off by a mean 15%, 16% and 15%, or with signs 15%, 16% and 15% (mark 10%). That misses.", "Undoped oxides' gaps, mostly optical ones, in HSE06, the dielectric-dependent hybrid, r²SCAN+rVV10, PBEsol and the LDA: 18 values are off by a mean 8%, 6%, 29%, 42% and 40%, or with signs −2.6%, 3.0%, −29%, −42% and −40% (mark 10%); 11 changes are off by 38%, 20%, 38%, 48% and 43% of their mean size (mark 50%); the sign is right in 10, 11, 10, 9 and 10 of 11 (mark 80%). That passes.", "No superlattice has a check against measurements.", "Undoped SrTiO₃ is slightly ferroelectric here in r²SCAN+rVV10 and PBEsol, but not in the LDA, so a change that undoes this can raise its permittivity. The real crystal isn't polar even when cold, because of its ions' quantum motion, which is left out here.", "A ferroelectric cell's permittivity is that of one frozen domain. So a dopant or strain that makes it more polar can lower it here, and yet raise it at room temperature, by bringing the Curie point nearer. No such permittivity has a check against measurements.", "A finer k-mesh moved a soft mode's force constant by up to 0.1 eV/Å² in rutile, anatase and SrTiO₃, which is about 3% of a permittivity of 100, and 30% of one of 1,000. Equivalent axes can differ by as much. Four cases were repeated whole on finer meshes, which moved their gaps by under 1%.", "In the first 63 repeats in Quantum ESPRESSO, with other potentials, PBEsol's 1/ε differed by a median 3%. Soft crystals differed more: KTaO₃'s permittivity was about 330 here and 2,500 there, and BaO's 109 and 75.", "The learned potential slightly favours polar forms. Of the first 135 cells that were searched again from another seed, two ended lower, by 1 and 4 meV per formula unit. "], "static_permittivity_normal_to_the_layers": {"r²SCAN+rVV10": 114, "PBEsol": 139, "LDA": 98.8}, "static_permittivity_along_a_b_c": {"r²SCAN+rVV10": [176, 169, 215], "PBEsol": [278, 284, 451], "LDA": [134, 116, 155]}, "mean_static_permittivity": {"r²SCAN+rVV10": 186, "PBEsol": 338, "LDA": 135}, "principal_static_permittivities": {"r²SCAN+rVV10": [112, 189, 258], "PBEsol": [134, 281, 600], "LDA": [94.9, 135, 175]}, "optical_permittivity_along_a_b_c": {"PBEsol on the r²SCAN+rVV10 structure": [5.75, 5.77, 5.72], "PBEsol": [5.75, 5.76, 5.72], "LDA": [5.76, 5.79, 5.73]}, "normal to the layers": {"static_permittivity's_numerical_range": {"r²SCAN+rVV10": [108, 120], "PBEsol": [130, 150], "LDA": [94.3, 104]}, "permittivity_between_fields_of_±1_MV_per_cm": {"r²SCAN+rVV10": 110, "PBEsol": 129, "LDA": 96.1}, "polarisation_gained_in_each_field_uC_per_cm2": {"r²SCAN+rVV10": [9.67, 9.67], "PBEsol": [11.37, 11.37], "LDA": [8.42, 8.42]}, "energy_stored_in_each_field_J_per_cm3": {"r²SCAN+rVV10": [4.74, 4.74], "PBEsol": [5.48, 5.48], "LDA": [4.14, 4.14]}}, "soft_mode_along_a_b_c_per_cm": {"r²SCAN+rVV10": [99, 78, 78], "PBEsol": [52, 52, 52], "LDA": [116, 94, 76]}, "its_share_of_the_ions'_permittivity": {"r²SCAN+rVV10": [0.36, 0.11, 0.57], "PBEsol": [0.14, 0.44, 0.88], "LDA": [0.61, 0.17, 0.13]}, "the_cell's_lowest_and_highest_optical_vibration_per_cm": {"PBEsol": [40, 840]}, "gap_eV": {"r²SCAN+rVV10": 2.69, "PBEsol": 2.3, "LDA": 2.34, "HSE06": 3.82, "dielectric-dependent hybrid": 3.86}, "dielectric-dependent_hybrid's_share_of_exact_exchange": 0.174, "space_group": {"r²SCAN+rVV10": "P-1", "PBEsol": "P-1", "LDA": "P-1"}, "a_b_c_A": {"r²SCAN+rVV10": [3.93, 3.967, 3.933], "PBEsol": [3.922, 3.962, 3.928], "LDA": [3.883, 3.937, 3.886]}, "angles_deg": {"r²SCAN+rVV10": [89.8, 89.9, 89.9], "PBEsol": [89.8, 89.8, 89.9], "LDA": [89.8, 89.8, 89.9]}, "volume_per_formula_unit_A3": {"r²SCAN+rVV10": 61.32, "PBEsol": 61.05, "LDA": 59.41}, "mean_polar_shift_of_Ti_along_a_b_c_A": {"r²SCAN+rVV10": [0.0, 0.0, 0.0], "PBEsol": [0.0, 0.0, 0.0], "LDA": [0.0, 0.0, 0.0]}, "mean_angle_at_the_anions_that_join_octahedra_deg": {"r²SCAN+rVV10": 168.9, "PBEsol": 167.2, "LDA": 166.8}, "what_explains_them_in_r²SCAN+rVV10": {"by_element": {"Sr": {"mean_bond_A": 2.739, "shortest_bond_A": 2.562, "coordination": 10.8, "largest_shift_A": 0.08, "mean_PBEsol_born_charge_along_a_b_c_e": [2.5, 2.59, 2.5]}, "Ti": {"mean_bond_A": 1.959, "shortest_bond_A": 1.933, "coordination": 6.0, "largest_shift_A": 0.03, "mean_PBEsol_born_charge_along_a_b_c_e": [6.93, 6.88, 6.86]}, "Hf": {"mean_bond_A": 2.053, "shortest_bond_A": 2.049, "coordination": 6.0, "largest_shift_A": 0.0, "mean_PBEsol_born_charge_along_a_b_c_e": [6.6, 6.65, 6.61]}, "O": {"largest_shift_A": 0.3, "mean_PBEsol_born_charge_along_a_b_c_e": [-3.12, -3.14, -3.1]}}, "framework's_bonds": {"ideal": 48, "lost": 0, "new": 0}, "valence_edge": {"over_the_mean_potential_at_the_oxygen_cores_eV": 122.02, "elements'_shares": {"O": 0.97}}, "conduction_edge": {"over_the_mean_potential_at_the_oxygen_cores_eV": 124.71, "elements'_shares": {"Ti": 0.87, "Hf": 0.05}}}, "changes": {"from": "perovskite SrTiO₃, stress-free", "1000 over the mean static permittivity": {"r²SCAN+rVV10": 3.9, "PBEsol": -0.1, "LDA": 5.9, "methods_agree_on_the_sign": "too close to tell"}, "the gap, in eV": {"r²SCAN+rVV10": 0.31, "PBEsol": 0.18, "LDA": 0.36, "HSE06": 0.33, "dielectric-dependent hybrid": 0.44, "methods_agree_on_the_sign": "yes"}}, "r²SCAN+rVV10_structure": {"cell_A": [[3.927, -3.965, -0.002], [3.941, 3.982, 7.877], [-3.923, -3.957, 7.856]], "fractional_positions": {"Sr": "0.5011 0.0088 0.4967; 0.5005 0.2558 0.7470; 0.0011 0.0088 0.9967; 0.0005 0.2558 0.2470; 0.9995 0.4942 0.5030; 0.9989 0.7412 0.7533; 0.4995 0.4942 0.0030; 0.4989 0.7412 0.2533", "Ti": "0.0010 0.1284 0.6227; 0.0000 0.3750 0.8750; 0.5010 0.1284 0.1227; 0.5000 0.3750 0.3750; 0.4990 0.6216 0.6273; 0.9990 0.6216 0.1273", "Hf": "0.5000 0.8750 0.8750; 0.0000 0.8750 0.3750", "O": "0.0361 0.0236 0.4841; 0.2543 0.0118 0.7411; 0.9714 0.2396 0.7610; 0.7688 0.9832 0.7327; 0.5361 0.0236 0.9841; 0.2688 0.9832 0.2327; 0.7543 0.0118 0.2411; 0.4714 0.2396 0.2610; 0.2450 0.2695 0.5081; 0.7416 0.2471 0.5023; 0.5286 0.5104 0.4890; 0.2550 0.4805 0.7419; 0.7584 0.5029 0.7477; 0.4639 0.7264 0.7659; 0.2416 0.2471 0.0023; 0.0286 0.5104 0.9890; 0.2584 0.5029 0.2477; 0.9639 0.7264 0.2659; 0.2457 0.7382 0.5089; 0.7450 0.2695 0.0081; 0.7550 0.4805 0.2419; 0.7312 0.7668 0.5173; 0.2312 0.7668 0.0173; 0.7457 0.7382 0.0089"}}, "run_times": ["a search with the learned potential PET-MAD, 3 runs (20 to 40 atoms): 61 to 208 s each on 16 vCPUs (AMD EPYC, Intel Xeon).", "PBEsol relaxation in VASP, 5 runs (40 atoms): 294 to 1,316 s each on 32 vCPUs (AMD EPYC, Intel Xeon).", "PBEsol forces on displaced atoms in VASP, 4 runs (40 atoms): 1,552 to 2,182 s each on 32 vCPUs (AMD EPYC).", "r²SCAN+rVV10 relaxation in VASP, 2 runs (40 atoms): 822 to 1,369 s each on 32 vCPUs (AMD EPYC).", "PBEsol permittivity and Born charges by perturbation theory in VASP, 2 runs (40 atoms): 2,336 to 2,435 s each on 32 vCPUs (Intel Xeon).", "r²SCAN+rVV10 forces on displaced atoms in VASP, 5 runs (40 atoms): 893 to 1,164 s each on 32 vCPUs (AMD EPYC, Intel Xeon).", "r²SCAN+rVV10 relaxation under constant forces in VASP, 2 runs (40 atoms): 1,268 to 1,947 s each on 32 vCPUs (AMD EPYC).", "r²SCAN+rVV10 levels on a fine mesh in VASP (40 atoms): 993 s on 32 vCPUs (AMD EPYC).", "PBEsol relaxation under constant forces in VASP (40 atoms): 699 s on 32 vCPUs (AMD EPYC).", "PBEsol levels on a fine mesh in VASP, 2 runs (40 atoms): 337 to 544 s each on 32 vCPUs (Intel Xeon).", "LDA relaxation in VASP (40 atoms): 1,028 s on 32 vCPUs (AMD EPYC).", "LDA forces on displaced atoms in VASP, 3 runs (40 atoms): 232 to 1,128 s each on 32 vCPUs (AMD EPYC).", "LDA permittivity and Born charges by perturbation theory in VASP (40 atoms): 2,594 s on 32 vCPUs (AMD EPYC).", "LDA relaxation under constant forces in VASP (40 atoms): 401 s on 32 vCPUs (AMD EPYC).", "LDA levels on a fine mesh in VASP (40 atoms): 778 s on 32 vCPUs (AMD EPYC).", "HSE06 single point in VASP, 3 runs (20 to 40 atoms): 371 to 1,665 s each on 32 vCPUs (AMD EPYC).", "dielectric-dependent hybrid single point in VASP (40 atoms): 2,365 s on 32 vCPUs (Intel Xeon).", "PBEsol relaxation in VASP, 4 runs (20 atoms): 121 to 316 s each on 16 vCPUs (AMD EPYC, Intel Xeon).", "PBEsol forces on displaced atoms in VASP, 4 runs (20 atoms): 451 to 1,289 s each on 16 vCPUs (AMD EPYC, Intel Xeon).", "r²SCAN+rVV10 relaxation in VASP, 3 runs (20 atoms): 293 to 1,237 s each on 16 vCPUs (AMD EPYC).", "PBEsol permittivity and Born charges by perturbation theory in VASP, 2 runs (20 atoms): 544 to 1,308 s each on 16 vCPUs (AMD EPYC).", "r²SCAN+rVV10 forces on displaced atoms in VASP, 5 runs (20 atoms): 593 to 840 s each on 16 vCPUs (AMD EPYC).", "LDA relaxation in VASP, 2 runs (20 atoms): 301 to 856 s each on 16 vCPUs (AMD EPYC).", "LDA forces on displaced atoms in VASP, 5 runs (20 atoms): 120 to 584 s each on 16 vCPUs (AMD EPYC).", "PBEsol levels on a fine mesh in VASP, 2 runs (20 atoms): 176 to 229 s each on 16 vCPUs (AMD EPYC)."]}